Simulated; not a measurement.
{"formula": "Sn3TeSe8", "space_group": "R-3m", "property": "point defect", "of": {"defect": "interstitial Sn"}, "method": {"name": "HSE06 supercell at one k-point, with the atoms held where r²SCAN+rVV10 left them after a search in PBEsol, and corrected for its size", "program": "VASP 6.6.1, with our DFT code for the band gap and the permittivities, and pydefect 0.10.1 for the correction", "known_error": "This sort of defect wasn't checked systematically, but donors' levels deeper than 0.1 eV were 0.3 eV from measured ones on average, and anion vacancies' 0.5 eV; those tests had no host whose gap r²SCAN closes."}, "notes": ["A shallow level's depth isn't the hybrid's own, since the model takes its mass and permittivity from the study in r²SCAN."], "caution": "Some of these results are doubtful; see the notes after them.", "structure": {"cell": {"a": 7.705, "c": 18.905}, "sites": [["Sn", "9d", 0.5, 0, 0.5], ["Te", "3b", 0, 0, 0.5], ["Se", "6c", 0, 0, 0.2492], ["Se", "18h", 0.1618, 0.8382, 0.0815]], "relaxed_in": "r²SCAN+rVV10", "starting_structure": "a calculated one from the Alexandria database"}, "values": {"host_band_gap_eV": 0.3, "stable_charges": [2, 1, 0], "further_charges_may_be_stable": true, "transition_levels": [{"charges": "+2/+1", "above_valence_band_eV": 0.26, "below_conduction_band_eV": 0.05, "kind": "shallow donor"}, {"charges": "+1/0", "above_valence_band_eV": 0.29, "below_conduction_band_eV": 0.01, "kind": "shallow donor"}]}, "ground_state": {"method": "r²SCAN+rVV10", "program": "our DFT code", "energy_above_hull_meV_per_atom": 14, "magnetic_order": "none"}, "notes_on_the_results": {"notes": ["Charges from +4 to 0 were calculated, in a supercell of 48 atoms whose images lie 10.9 Å apart. There, at one mean-value k-point, away from Γ, VASP relaxed 21 defect structures with PBEsol, and then, with r²SCAN+rVV10, the best at each charge that the defect held. A relaxation stops, often at its first step in the second functional, once it is predicted to gain under 4 meV more in the first or 8 meV in the second, and that gain is counted. One that runs out of steps may have up to 50 meV left. The size correction (after Kumagai and Oba) uses a static permittivity of 7 to 35 by axis, from our DFT code's perturbation theory with r²SCAN. That functional gives this crystal next to no gap, so the permittivity is a rough one, from a coarse k-mesh that avoids the points of high symmetry.", "VASP then ran HSE06 on three of the defect's structures and on the perfect cell, with the atoms held. Those are the states that were stable in r²SCAN or might become so, and the hybrid hasn't tested any other charge. The valence-band top is the perfect cell's highest level, moved by r²SCAN's step from its k-point to the true top, and the gap of 0.3 eV is HSE06's by our DFT code. Spin–orbit coupling is left out, and may narrow that gap by up to a few tenths of an eV.", "As the Fermi level rises through the gap, the defect's charge goes from +2 to +1, then 0. (+2/+1) is shallow: no deeper state of its electron was found, and a hydrogen-like model with a calculated band mass of 0.37 free-electron masses binds it by roughly 0.048 eV. (+1/0) is shallow: no deeper state of its electron was found, and a hydrogen-like model with a calculated band mass of 0.37 free-electron masses binds it by roughly 0.012 eV. No negative state was found to be stable in the gap.", "Counting from the valence-band top, the study from r²SCAN+rVV10's energies, in the same gap, has (+2/+1) shallow, about 0.048 eV from the conduction-band bottom by a hydrogen-like model; (+1/0) shallow, about 0.012 eV from the conduction-band bottom by a hydrogen-like model.", "At a charge of +2, it has 6 Se at 2.77 Å.", "No run was made at a negative charge, since the search stops where PBEsol shows no level of the defect's own for more electrons, so such a state isn't ruled out.", "Only its likeliest places were calculated, so a lower one may have been missed. With so narrow a gap in r²SCAN the bands are far from parabolic, so the band mass is rough, and so is a shallow level's depth. Only the nearest neighbours are listed, so longer bonds may be left out.", "In r²SCAN+rVV10 the crystal's bands meet or nearly do, so its step to the valence-band top is rough.", "The remaining notes are on the crystal's structure and ground state.", "The crystal's relaxation began in space group C2/m with 12 atoms in the primitive cell, and ended within 0.03 Å of the higher symmetry of space group R-3m.", "The ground state's bands, in r²SCAN+rVV10, touch or overlap only slightly, and that functional can close a real gap."]}, "run_times": {"this_property": ["Our DFT code, r²SCAN single point, 2 runs (12 atoms): 13 s (3×3×3 k-mesh) and 33 s (5×5×5 k-mesh) on 4 vCPUs (Intel Xeon).", "Our DFT code, r²SCAN single point (12 atoms, 300 k-points): 24 s on 16 vCPUs (Intel Xeon).", "Our DFT code, r²SCAN single point with band energies, 3 runs (12 atoms, 5×5×5 k-mesh): from 11 s (bands at 30 k-points) to 26 s (bands at 240 k-points) on 16 vCPUs (Intel Xeon), summing to 50 s.", "Our DFT code, r²SCAN single point with band energies (12 atoms, 4×4×4 k-mesh, bands at 4 k-points): 20 s on 4 vCPUs (Intel Xeon).", "Our DFT code, HSE06 single point with band energies (12 atoms, 48 k-points, bands at 2 k-points): 3.5 min on 16 vCPUs (Intel Xeon).", "Our DFT code, r²SCAN DFPT permittivity and Born charges with their ground state (12 atoms, 3×3×3 k-mesh): 4.4 min on 16 vCPUs (Intel Xeon).", "Our DFT code, r²SCAN DFPT Γ-point phonons with their ground state (12 atoms, 3×3×3 k-mesh): 14 min on 16 vCPUs (Intel Xeon).", "pydefect, finite-size charge corrections, 22 runs: 2 to 4 s each on 4 vCPUs, summing to 55 s.", "Its runs, timed or not, include those on the perfect crystal, and the semilocal search for the defect's structures."]}}